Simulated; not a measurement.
{"material": "Fm-3m CoSi₂(110) on Pm-3m NbRh₃(110)", "family": "joints between two conductors", "design": {"substrate": "NbRh3", "film": "CoSi2", "fit": 1}, "method": "One abrupt interface between two stoichiometric slabs in vacuum, at 0 K, with the film strained to the substrate. Indices are on the axes of each space group's standard setting. Each crystal was relaxed beforehand in r²SCAN+rVV10 in VASP. The learned potential PET-MAD ranked its faces and endings, and with D3 chose the arrangement, and but for magnetic metals and some other magnets set the film's thinning and inner displacements and each slab's far face, which DFT holds as they are. r²SCAN+rVV10 in our DFT code (PAW, 480 eV, dipole correction) relaxed up to 6 Å on each side of the interface, and the same atoms of each slab alone, for up to three pairs of endings. The values are those of the pair with the highest work of separation less the cost of its two cuts, which is the potential's less what the bare slabs gain in DFT.", "check_against_measurements": {"summary": "The works were compared with published values for 30 pairs. The 6 pairs of solid elements, whose values rest on estimated surface energies, were 0.27 J/m² off (root mean square), but the 24 of a metal on a carbide, nitride or boride, mostly measured as liquid drops and then raised by 28% (the median by which the solid metals' calculated surface energies exceed their liquids' measured surface tensions), were 1.3 J/m² too high on average, and their differences hardly beat predicting none (1.15 against 1.26 J/m²). The work functions of 41 faces, nearly all of elements, were 0.31 eV off, and 0.11 eV too low on average. Works between other compounds, and the distance, are unchecked. About a fifth of the library was added after this comparison: most of its magnets, ordered alloys and semimetals, every crystal of over 24 atoms, and those with Pr, Nd or a noble gas.", "properties": {"work of separation": {"bar": "missed, with an error in a change of 1.18 J/m², against a bar of 0.45 and 1.44 for predicting no change", "least_change_taken_as_resolved": "1.45 J/m²"}, "contact potential": {"bar": "missed, with an error in a change of 0.41 eV, against a bar of 0.30 and 0.82 for predicting no change", "least_change_taken_as_resolved": "0.45 eV"}}}, "warnings": ["Nothing tests whether the two crystals would react, or whether this interface could be grown. Other faces, endings or oxygen contents can give very different values."], "substrate": {"formula": "NbRh3", "space_group": "Pm-3m", "lattice_lengths_A": [3.86, 3.86, 3.86], "face": "(110)", "cells_in_the_ending": 1, "outer_planes_before_relaxing": "Rh₂, NbRh at 1.4 Å, Rh₂ at 2.7 Å", "bare_work_function_eV": 4.33}, "film": {"formula": "CoSi2", "space_group": "Fm-3m", "lattice_lengths_A": [5.308, 5.308, 5.308], "face": "(110)", "cells_in_the_ending": 1, "outer_planes_before_relaxing": "CoSi₂, CoSi₂ at 1.9 Å", "note": "The lattice lengths are the unstrained crystal's, and the bare levels the strained film's.", "bare_work_function_eV": 4.98}, "fit": "1 cell of CoSi₂(110) on 1 of NbRh₃(110), with [1-10] along [001], in 21.1 Å² and 41 atoms; the film is strained by +2.8% and +2.8% in the plane and −2.9% along its normal", "values": {"work_of_separation_J_per_m2": 4.56, "shortest_distance_across_A": 2.34, "contact_potential_eV": 0.65}, "standard_errors": {"work_of_separation_J_per_m2": 0.09, "contact_potential_eV": 0.11, "shortest_distance_across_A": 0.05}, "definitions": {"work_of_separation_J_per_m2": "The energy to part the interface into two relaxed slabs, with the film still strained.", "shortest_distance_across_A": "The shortest distance between an atom of the substrate and one of the film.", "contact_potential_eV": "The film's work function less the substrate's, on the bare faces that join.", "standard_errors": "Rough allowances for tied endings, a field in a slab, charge in r²SCAN's bands or a semimetal's gap on the k-mesh. They aren't statistical, and leave out the method's own error."}, "search": ["the learned potential PET-MAD, with D3's dispersion, relaxed 30 placings of 3 pairs of endings, and has a work of separation of 4.72 J/m² for this one", "NbRh₃ ends, before relaxing and in one cell of its face, in Rh₂, NbRh at 1.4 Å, Rh₂ at 2.7 Å", "CoSi₂ ends, before relaxing and in one cell of its face, in CoSi₂, CoSi₂ at 1.9 Å"], "other_endings": ["in the same DFT with NbRh₃ ending in Rh, NbRh at 1.4 Å, Rh₂ at 2.7 Å, which ranks 0.13 J/m² behind: contact potential +0.87 eV and work of separation 4.75 J/m² (its joined cell's furthest atom, of Rh, moved 1.51 Å; less sure, for a rearranged joined cell and a rearranged bare slab)", "in the same DFT with NbRh₃ ending in NbRh, Rh₂ at 1.4 Å, NbRh at 2.7 Å, which ranks 0.46 J/m² behind: contact potential +0.91 eV and work of separation 4.10 J/m² (its joined cell's furthest atom, of Co, moved 0.92 Å)", "another pair of endings ties with the first, in this ranking or in the potential's alone, so its values could have come first"], "bonding": "shortest distance across 2.34 Å (Si–Rh, the film's atom first); contacts within 1.17 times their covalent radii and 0.7 Å of both atoms' shortest: Si–Rh 19.0 per nm² at 2.34–2.40 Å, Co–Rh 9.5 per nm² at 2.65 Å, Co–Nb 4.7 per nm² at 3.33 Å", "structure": {"cell_A": [[3.86, 0.0, 0.0], [0.0, 5.458, 0.0], [0.0, 0.0, 38.4]], "symbols": "Nb Rh Rh Rh Nb Rh Rh Rh Nb Rh Rh Rh Nb Rh Rh Rh Nb Rh Rh Rh Co Si Si Co Si Si Co Si Si Co Si Si Co Si Si Co Si Si Co Si Si", "substrate_atoms": 20, "positions_from_the_learned_potential_A": [[3.86, 2.73, 6.89], [3.86, 5.45, 6.81], [1.93, 4.07, 7.99], [1.93, 1.38, 7.99], [3.86, 5.46, 9.42], [3.86, 2.72, 9.41], [1.93, 1.36, 10.78], [1.93, 4.09, 10.78], [0.0, 2.73, 12.15], [0.0, 0.0, 12.15], [1.93, 4.09, 13.51], [1.93, 1.36, 13.51], [3.86, 5.46, 14.91], [3.86, 2.73, 14.87], [1.93, 1.36, 16.2], [1.93, 4.09, 16.23], [3.86, 2.71, 17.64], [0.0, 5.44, 17.58], [1.93, 4.11, 18.9], [1.93, 1.34, 18.9], [0.0, 4.1, 31.59], [1.93, 2.88, 31.56], [1.94, 5.33, 31.56], [1.94, 1.37, 29.86], [0.01, 0.06, 29.84], [0.01, 2.69, 29.84], [0.0, 4.1, 28.02], [1.93, 2.79, 28.01], [1.93, 5.42, 28.01], [1.93, 1.37, 26.2], [0.0, 0.06, 26.2], [0.0, 2.69, 26.2], [0.0, 4.1, 24.39], [1.93, 2.82, 24.41], [1.93, 5.4, 24.41], [1.93, 1.38, 22.63], [0.01, 0.02, 22.56], [0.0, 2.73, 22.55], [0.0, 4.11, 20.73], [1.93, 2.72, 20.81], [1.94, 0.0, 20.86]], "relaxed_positions_A": [[3.86, 2.73, 6.89], [3.86, 5.45, 6.81], [1.93, 4.07, 7.99], [1.93, 1.38, 7.99], [3.86, 5.46, 9.42], [3.86, 2.72, 9.41], [1.93, 1.36, 10.78], [1.93, 4.09, 10.78], [0.0, 2.73, 12.15], [0.0, 0.0, 12.15], [1.93, 4.09, 13.51], [1.93, 1.36, 13.51], [3.86, 5.46, 14.91], [3.86, 2.74, 14.88], [1.93, 1.36, 16.2], [1.93, 4.09, 16.22], [3.86, 2.73, 17.63], [0.0, 5.46, 17.56], [1.93, 4.13, 18.89], [1.93, 1.38, 18.92], [0.0, 4.07, 31.64], [1.93, 2.84, 31.61], [1.93, 5.3, 31.6], [1.93, 1.34, 29.9], [0.0, 0.02, 29.89], [0.0, 2.66, 29.89], [0.0, 4.07, 28.06], [1.93, 2.75, 28.05], [1.93, 5.38, 28.06], [1.93, 1.34, 26.25], [0.0, 0.02, 26.25], [0.0, 2.65, 26.25], [0.0, 4.07, 24.42], [1.93, 2.75, 24.43], [1.93, 5.37, 24.44], [1.93, 1.33, 22.62], [0.0, -0.04, 22.57], [0.0, 2.69, 22.58], [0.0, 4.02, 20.7], [1.93, 2.72, 20.83], [1.93, -0.04, 20.85]], "largest_force_eV_per_A": 0.04}, "run_times": ["structure search with the learned potential PET-MAD and D3 (41 atoms): 144 s on 16 vCPUs (AMD EPYC).", "r²SCAN+rVV10 relaxation of a slab in our DFT code, 7 runs (20 to 41 atoms): 28 to 193 s each on 16 vCPUs (AMD EPYC, Intel Xeon).", "r²SCAN+rVV10 single point of a slab in our DFT code, 7 runs (20 to 41 atoms): 17 to 106 s each on 16 vCPUs (AMD EPYC, Intel Xeon)."]}